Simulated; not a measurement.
{"formula": "Mn15Si26", "space_group": "I-42d", "property": "relaxed structure and ground state", "method": {"name": "PBE", "program": "VASP 6.6.1", "in_general": "The crystal is relaxed with density functional theory in VASP, a plane-wave PAW code, using PBE, a GGA functional, with spin. DFT starts from a learned potential's guess (PET-MAD or PET-OMat) where that lies near the starting structure, and from the starting structure too where the guess goes far. A few collinear magnetic orders are tried wherever a moment survives, and the relaxation keeps the starting symmetry unless such an order lowers it. All this is at 0 K, for perfectly ordered crystals, without zero-point energy, spin–orbit coupling, a Hubbard U or long-range dispersion forces. VASP gives the energies, forces and stresses, and our own optimiser moves the atoms and the cell, with the stress corrected for the finite cutoff."}, "values": {"volume_Å3_per_atom": 11.96, "density_g_per_cm3": 5.26, "formation_energy_eV_per_atom": -0.414, "band_gap_eV": 0.0, "magnetic_order": "ferromagnetic", "net_spin_moment_μB_per_formula_unit": 0.51, "largest_atomic_spin_moment_μB": 0.1}, "structure": {"cell": {"a": 5.491, "c": 65.028}, "sites": [["Mn", "4a", 0, 0, 0], ["Mn", "8c", 0, 0, 0.0662], ["Mn", "8c", 0, 0, 0.1336], ["Mn", "8c", 0, 0, 0.1988], ["Mn", "8c", 0, 0, 0.2673], ["Mn", "8c", 0, 0, 0.3318], ["Mn", "8c", 0, 0, 0.4011], ["Mn", "8c", 0, 0, 0.4652], ["Si", "8d", 0.3467, 0.25, 0.125], ["Si", "16e", 0.1546, 0.6965, 0.2197], ["Si", "16e", 0.1534, 0.2111, 0.8956], ["Si", "16e", 0.1532, 0.7294, 0.4895], ["Si", "16e", 0.1632, 0.1684, 0.433], ["Si", "16e", 0.1567, 0.1847, 0.1647], ["Si", "16e", 0.1595, 0.6755, 0.9511]], "relaxed_in": "PBE", "starting_structure": "a measured one from the Crystallography Open Database", "before_relaxation": {"space_group": "I-42d", "cell": {"a": 5.531, "c": 65.311}, "sites": [["Mn", "4a", 0, 0, 0], ["Mn", "8c", 0, 0, 0.0653], ["Mn", "8c", 0, 0, 0.133], ["Mn", "8c", 0, 0, 0.1996], ["Mn", "8c", 0, 0, 0.2669], ["Mn", "8c", 0, 0, 0.3326], ["Mn", "8c", 0, 0, 0.4013], ["Mn", "8c", 0, 0, 0.4644], ["Si", "8d", 0.3479, 0.25, 0.125], ["Si", "16e", 0.1485, 0.6811, 0.2189], ["Si", "16e", 0.1523, 0.2256, 0.8937], ["Si", "16e", 0.1555, 0.7161, 0.4881], ["Si", "16e", 0.1566, 0.1657, 0.432], ["Si", "16e", 0.1591, 0.1878, 0.1652], ["Si", "16e", 0.1642, 0.6833, 0.952]]}}, "measured": ["The calculation began from the structure of COD 2310427 (Knott et al., Acta Crystallographica, 1967)."], "notes_on_the_results": {"notes": ["Relaxed Mn₁₅Si₂₆: space group I-42d, 82 atoms in the primitive cell, 11.96 Å³ per atom, 5.26 g/cm³", "Neighbours: Mn1, Mn3, Mn5, Mn7 and Mn8 have 8 Si at 2.30 to 2.54 Å and 4 Mn at 2.95 to 2.97 Å. Mn2 has 10 Si (4 at 2.28 to 2.30 and 6 at 2.60 to 2.86 Å) and 4 Mn (2 at 2.92 and 2 at 2.93 Å). Mn4 has 8 Si (2 at 2.28, 2 at 2.31 and 4 at 2.59 Å) and 4 Mn (2 at 2.92 and 2 at 2.95 Å). Mn6 has 8 Si at 2.28 to 2.57 Å and 4 Mn (2 at 2.93 and 2 at 2.96 Å). Si1 and Si4 have 4 Mn at 2.33 to 2.46 Å and 6 Si at 2.61 to 2.86 Å. Si2 has 5 Mn at 2.31 to 2.71 Å and 4 Si at 2.48 to 2.75 Å. Si3 has 5 Mn (4 at 2.32 to 2.50 and 1 at 2.86 Å) and 7 Si at 2.53 to 2.88 Å. Si5 and Si7 have 5 Mn at 2.28 to 2.60 Å and 5 Si at 2.43 to 2.75 Å. Si6 has 5 Mn at 2.30 to 2.59 Å and 7 Si at 2.45 to 2.93 Å.", "Formation energy: −0.414 eV per atom, from α-Mn (space group I-43m, taken as ferrimagnetic, unlike the real metal) and Si (space group Fd-3m).", "Magnetism: undecided, since a doubled cell would be over our limit of 80 atoms, and so no order that alternates from cell to cell was tried. The results here are for the lowest order that was found without doubling the cell, which is ferromagnetic, with a net moment of 0.51 μB per formula unit (μ₀M = 0.012 T). There too, the lowest states are too close to rank with confidence. The moments within atomic spheres, whose radii are about 0.4 of each atom's shortest bond and so grow with it, are Mn2 0.10, Mn4 0.08, Mn6 0.06, Mn8 0.03 μB. DFT often gives a metal weak moments that the real one lacks, so these may not be real.", "This is the lowest state found from 11 collinear starts. On the structure relaxed from parallel spins, rougher runs with fewer k-points give the states these energies in meV per magnetic atom: parallel, 0; no moments, +0.7. With each relaxed and with the full k-points, the best other state lies 0.4 meV per magnetic atom higher. The atoms that count as magnetic here are 2/5 of the Mn.", "Band gap (PBE): none, so it is a metal. Its Fermi level lies about 0.1 eV below a gap of about 0.7 eV, with 2 holes between them for every 82 atoms. The density of states at the Fermi level, averaged over about 0.1 eV, is 0.44 per eV per atom. Its spin polarisation is 42%, in favour of the minority spin. It is on the verge of being a half-metal, and isn't counted as one: the majority spin has a gap of 0.83 eV, with the Fermi level within 0.05 eV of its lower edge."]}, "run_times": {"this_calculation": ["The learned potential PET-OMat, first guess at the structure, which DFT may not use (82 atoms): 13 s on 4 vCPUs (AMD EPYC).", "VASP, PBE single point, 15 runs (82 atoms): from 20 min (49 k-points, light settings) to 7.0 h (49 k-points, spin-polarised, light settings) on 32 vCPUs, summing to 21 h.", "The learned potential PET-OMat, finite-difference Hessian to precondition DFT's relaxation, 4 runs (82 atoms): 18 to 34 s each on 4 vCPUs (AMD EPYC), summing to 91 s.", "VASP, PBE relaxation, 4 runs (82 atoms, 49 k-points, spin-polarised): from 1.9 h (2 steps) to 8.8 h (11 steps) on 32 vCPUs (AMD EPYC), summing to 20 h.", "VASP, PBE single point with band energies (82 atoms, 49 k-points, bands at 53 k-points, spin-polarised): 3.7 h on 32 vCPUs (AMD EPYC).", "Together these used 1418 vCPU-hours."]}}